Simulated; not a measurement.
{"formula": "Sr2CaSnSe4", "space_group": "P2/m", "property": "spin–orbit splittings at the band edges", "method": {"name": "r²SCAN with spin–orbit coupling", "program": "dft", "known_error": "In our tests on 11 semiconductors with no atom heavier than tellurium, r²SCAN's split-off energies were typically 5% under the measured ones (in Carrier and Wei, arXiv:cond-mat/0403409), while its gaps are usually too narrow, and its spin splittings have had only one test against measurement (Sakano et al., arXiv:1205.3005)."}, "notes": ["The bands, and so the gap, were made self-consistent with spin–orbit coupling, with no atom moved.", "The crystal has an inversion, which with time reversal keeps every level twofold, so no band's spins are split.", "Coordinates of k are in the reciprocal axes of the conventional cell.", "The remaining notes are on the crystal's structure and ground state.", "The gap in r²SCAN+rVV10 is typically 20 to 30% too narrow, by our tests."], "structure": {"cell": {"a": 7.47, "b": 4.32, "c": 7.512, "beta": 109.41}, "sites": [["Sr", "1a", 0, 0, 0], ["Sr", "1f", 0, 0.5, 0.5], ["Ca", "1e", 0.5, 0.5, 0], ["Sn", "1g", 0.5, 0, 0.5], ["Se", "2m", 0.2611, 0, 0.7567], ["Se", "2n", 0.2586, 0.5, 0.2489]], "relaxed_in": "r²SCAN+rVV10", "starting_structure": "a calculated one from the Alexandria database"}, "values": {"r²SCAN_gap_without_the_coupling_eV": 2.04, "r²SCAN_gap_with_the_coupling_eV": 2.01, "valence_top_at": "zone-boundary point k = (0, 0, 0.5)", "conduction_bottom_at": "zone-boundary point k = (0.5, 0, 0)", "valence_spin_splitting_meV": 0, "valence_spin_splitting_coefficient_α_eV_Å": 0, "conduction_spin_splitting_meV": 0, "conduction_spin_splitting_coefficient_α_eV_Å": 0}, "ground_state": {"method": "r²SCAN+rVV10", "program": "dft", "energy_above_hull_meV_per_atom": 43, "magnetic_order": "none"}, "notes_on_the_results": {"notes": ["Without the coupling, neither edge is a threefold level that lies clear of the other bands, so no split-off energy is given."]}, "run_times": {"this_property": ["r²SCAN single point, 2 runs (8 atoms): 11 s (48 k-points) and 26 s (168 k-points) on 4 vCPUs (AMD EPYC).", "r²SCAN single point with band energies, 3 runs (8 atoms, 48 k-points): from 13 s (bands at 10 k-points) to 34 s (bands at 109 k-points) on 4 vCPUs (AMD EPYC), summing to 65 s.", "r²SCAN+SOC single point with band energies (8 atoms, 48 k-points, with a search for the band edges over many further k-points): 13 s on 16 vCPUs (AMD EPYC).", "Together these used 10 vCPU-minutes."]}}